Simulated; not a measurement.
{"formula": "Ba2SrZr2O7", "space_group": "I4/mmm", "property": "lattice thermal conductivity", "of": {"temperature_K": 300}, "method": {"name": "harmonic phonons by finite displacements in r²SCAN", "program": "Our DFT code for the forces and phonopy 4.13 for the interpolation, with our own scripts for the force constants and sums", "known_error": "In our tests of r²SCAN, 11 of 136 crystals with a measured structure had an imaginary mode, and in 7 crystals whose lowest mode was at 20i to 73i cm⁻¹, VASP's lay within 9 cm⁻¹ of it."}, "notes": ["Wavevectors q are in the reciprocal axes of the conventional cell.", "The remaining notes are on the crystal's structure and ground state.", "The gap in r²SCAN is typically 20 to 30% too narrow, by our tests."], "caution": "Some of these results are doubtful; see the notes after them.", "structure": {"cell": {"a": 4.175, "c": 21.731}, "sites": [["Ba", "4e", 0, 0, 0.1855], ["Sr", "2a", 0, 0, 0], ["Zr", "4e", 0, 0, 0.4044], ["O", "2b", 0, 0, 0.5], ["O", "4e", 0, 0, 0.3072], ["O", "8g", 0, 0.5, 0.0933]], "relaxed_in": "r²SCAN", "starting_structure": "a calculated one from the Alexandria database"}, "values": {"conductivity_W_per_m_K": null}, "ground_state": {"method": "r²SCAN", "program": "our DFT code", "energy_above_hull_meV_per_atom": 42, "magnetic_order": "none"}, "notes_on_the_results": {"notes": ["No conductivity was calculated, since the Boltzmann equation needs every phonon to be real.", "There are imaginary modes at 10 of the 10 wavevectors that were calculated. The lowest calculated mode is 111i cm⁻¹ at q = (1/2, 1/2, 0). It has 95% of its kinetic energy on O. O moves furthest. So the crystal would distort at 0 K, unless zero-point motion prevents it. Heat can make such a structure stable, which harmonic phonons can't show."]}, "run_times": {"this_property": ["Our DFT code, r²SCAN single point, 13 runs (12 atoms, 128 k-points): 14 to 28 s each on 4 vCPUs (AMD EPYC), summing to 5.4 min.", "Our DFT code, r²SCAN single point, 63 runs: from 11 s (24 atoms, 64 k-points) to 52 s (48 atoms, 32 k-points) on 16 vCPUs, summing to 27 min.", "Our DFT code, r²SCAN DFPT permittivity and Born charges with their ground state (12 atoms, 64 k-points, further k-points of its own for the field's response): 14 s on 16 vCPUs (AMD EPYC).", "phonopy, phonon spectrum and thermal properties from given force constants (12 atoms): 4 s on 4 vCPUs (AMD EPYC).", "phonopy, phonon density of states from given force constants (12 atoms): 3 s on 4 vCPUs (AMD EPYC).", "Together these used 7.7 vCPU-hours."]}}